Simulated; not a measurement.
{"formula": "YPS4", "space_group": "I4_1/acd", "property": "core-level binding energy in X-ray photoemission", "of": {"line": "Y 3d5/2"}, "method": {"name": "HSE06 without the valence electrons' spin–orbit coupling, with a core electron taken out of one atom in a supercell of 48 atoms, and the valence electrons relaxed (ΔSCF)", "program": "dft", "known_error": "In our tests without moments, this calculation in HSE06 put 15 measured lines of elements past Ti too low by 0.4 to 2.8 eV, so only differences between one element's crystals should be set against measurements."}, "notes": ["The hole leaves the supercell charged. The DFT code adds 0.37 eV for its periodic images, with the electrons' permittivity of 5.3 to 5.7 that it gives in r²SCAN.", "Counted from the valence band's top, an energy tells as much of that top as of the atom's charge, and a spectrum that is counted from the Fermi level would lie higher.", "The sites of Y are numbered as the structure lists them, and a value without a site is the mean over its atoms.", "The energies are the calculation's own, with no measured line to set their scale. In the supercell, the DFT code's search for a lower state of the electrons was off. Satellites, vibrations and surfaces are left out.", "The remaining notes are on the crystal's structure and ground state.", "The gap in r²SCAN is typically 20 to 30% too narrow, by our tests."], "caution": "The crystal's structure or ground state is in some doubt; see the notes after the results.", "structure": {"origin_choice": 2, "cell": {"a": 10.74, "c": 19.095}, "sites": [["Y", "8a", 0, 0.25, 0.375], ["Y", "8b", 0, 0.25, 0.125], ["P", "16e", 0.0377, 0, 0.25], ["S", "32g", 0.0661, 0.0043, 0.8391], ["S", "32g", 0.0882, 0.1133, 0.0034]], "relaxed_in": "r²SCAN", "starting_structure": "a measured one from the Crystallography Open Database"}, "values": {"binding_energy_from_the_valence_band_top_eV": 155.53, "binding_energy_from_the_valence_band_top_by_site_eV": {"Y1": 155.48, "Y2": 155.58}, "counted_from": "the valence band's top"}, "ground_state": {"method": "r²SCAN", "program": "dft", "energy_above_hull_meV_per_atom": 0, "magnetic_order": "none"}, "notes_on_the_results": {"notes": ["The same calculation in plain r²SCAN gives a mean of 157.18 eV. Part of that difference is the core's own, and alike in all of the element's crystals.", "The remaining notes are on the crystal's structure and ground state.", "Only estimates put some other structures of this formula higher, so one may still be lower. They rest on stored DFT results in the DFT code's r²SCAN+rVV10, shifted by a fit to the scale of the DFT code's r²SCAN. Only the shift depends on structures that a learned potential relaxed."]}, "run_times": {"this_property": ["HSE06 single point (48 atoms, 9 k-points): 49 s on 16 vCPUs (AMD EPYC).", "r²SCAN DFPT permittivity and Born charges with their ground state (48 atoms, 16 k-points, further k-points of its own for the field's response): 44 s on 16 vCPUs (AMD EPYC).", "pydefect, image-charge correction: 1 s on 4 vCPUs (Intel Xeon).", "HSE06 ΔSCF core-level binding energy from a ground state and a spin-polarised core-hole run, 2 runs (48 atoms, 9 k-points): 9.3 to 12 min each on 32 vCPUs (AMD EPYC).", "r²SCAN single point (48 atoms, 9 k-points): 13 s on 4 vCPUs (AMD EPYC).", "r²SCAN ΔSCF core-level binding energy from a ground state and a spin-polarised core-hole run, 2 runs (48 atoms, 9 k-points): 50 s each on 16 vCPUs (AMD EPYC).", "Together these used 12 vCPU-hours."]}}